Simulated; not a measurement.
{"formula": "B8O", "space_group": "Cm", "property": "Seebeck coefficient against doping and temperature", "of": {"carriers": "electrons"}, "method": {"name": "Boltzmann equation at a constant relaxation time, on r²SCAN's bands with spin–orbit coupling", "program": "The DFT code and BoltzTraP2 26.3.1", "known_error": "In our only tests with gaps over 1 eV in r²SCAN, on three oxides and TiCoSb, whose gaps reach 2.2 eV, it fell short of all 14 measured coefficients, typically by a third."}, "notes": ["BoltzTraP2 interpolated the bands from 438 k-points that symmetry leaves distinct, and misses further points near the edges by about 1 meV.", "Each mass is that of one parabolic band with as many electrons and the same conductivity or Seebeck coefficient.", "The values without an axis are for grains of all orientations side by side. In so low a symmetry the axes are the conductivity's principal ones, which are found anew at each doping and temperature.", "While one sign of carrier conducts, the coefficient depends on how the relaxation time changes with energy, and not on its length. The second set of values has scattering in proportion to the density of states, which in doped crystals missed measurements by more, nearly always falling short, and sometimes had the wrong sign.", "The highest power factor is sought among the dopings of 10¹⁷ to 10²¹ per cm³ that give the coefficient the carriers' own sign, and leave the Fermi level within 0.5 eV of the gap.", "Doping only moves the Fermi level in the static crystal's bands, which is crude at 10²¹ per cm³. Phonon drag and polarons are left out, and whether the crystal can be so doped or so heated isn't calculated.", "The remaining notes are on the crystal's structure and ground state.", "The gap in r²SCAN is typically 20 to 30% too narrow, by our tests."], "structure": {"cell": {"a": 8.77, "b": 5.301, "c": 9.117, "beta": 110.2}, "sites": [["B", "2a", 0, 0, 0], ["B", "2a", 0.0739, 0, 0.655], ["B", "2a", 0.2031, 0, 0.9864], ["B", "2a", 0.3724, 0, 0.1438], ["B", "2a", 0.4973, 0, 0.4758], ["B", "2a", 0.5792, 0, 0.1527], ["B", "2a", 0.7053, 0, 0.4829], ["B", "2a", 0.8664, 0, 0.6534], ["B", "4b", 0.0023, 0.2204, 0.2065], ["B", "4b", 0.0751, 0.2609, 0.9216], ["B", "4b", 0.0768, 0.2349, 0.4134], ["B", "4b", 0.2022, 0.1659, 0.8186], ["B", "4b", 0.2068, 0.3305, 0.3138], ["B", "4b", 0.3672, 0.3344, 0.8245], ["B", "4b", 0.3714, 0.1698, 0.3094], ["B", "4b", 0.4949, 0.2373, 0.7179], ["O", "2a", 0.1029, 0, 0.5047], ["O", "2a", 0.4654, 0, 0.6264], ["O", "2a", 0.6107, 0, 0.0067]], "relaxed_in": "r²SCAN", "starting_structure": "a calculated one from the Materials Project"}, "values": {"net_doping_per_cm3": [1e+18, 1e+19, 1e+20, 1e+21], "seebeck_coefficient_microvolt_per_K": {"300 K": [-582, -385, -200, -70], "600 K": [-683, -486, -291, -118], "900 K": [-732, -534, -337, -149]}, "seebeck_coefficient_with_scattering_by_density_of_states_microvolt_per_K": {"300 K": [-509, -313, -132, -41], "600 K": [-620, -423, -232, -104], "900 K": [-695, -497, -303, -146]}, "seebeck_coefficient_by_axis_microvolt_per_K": {"best conducting": {"300 K": [-589, -392, -208, -82], "600 K": [-698, -500, -305, -130], "900 K": [-744, -546, -349, -158]}, "second": {"300 K": [-568, -370, -183, -33], "600 K": [-647, -449, -252, -68], "900 K": [-687, -489, -292, -101]}, "third": {"300 K": [-563, -366, -178, -22], "600 K": [-639, -441, -245, -58], "900 K": [-686, -488, -291, -111]}}, "conductivity_over_relaxation_time_1e18_per_ohm_m_s": {"300 K": [0.026, 0.26, 2.5, 18], "600 K": [0.02, 0.2, 2.0, 16], "900 K": [0.018, 0.18, 1.7, 15]}, "conductivity_over_relaxation_time_by_axis_1e18_per_ohm_m_s": {"best conducting": {"300 K": [0.052, 0.52, 5.1, 42], "600 K": [0.045, 0.45, 4.5, 40], "900 K": [0.042, 0.42, 4.1, 39]}, "second": {"300 K": [0.015, 0.15, 1.4, 7.3], "600 K": [0.0098, 0.098, 0.93, 5.7], "900 K": [0.007, 0.07, 0.67, 4.7]}, "third": {"300 K": [0.01, 0.1, 0.93, 4.4], "600 K": [0.0063, 0.062, 0.59, 3.3], "900 K": [0.0043, 0.043, 0.41, 2.8]}}, "fermi_level_above_the_conduction_band_bottom_eV": {"300 K": [-0.11, -0.05, 0.02, 0.14], "600 K": [-0.28, -0.17, -0.04, 0.12], "900 K": [-0.48, -0.3, -0.12, 0.1]}, "conductivity_mass_in_electron_masses": {"300 K": [1.1, 1.1, 1.1, 1.6], "600 K": [1.4, 1.4, 1.4, 1.7], "900 K": [1.6, 1.6, 1.6, 1.8]}, "seebeck_mass_in_electron_masses": {"300 K": [2.0, 2.0, 2.1, 2.4], "600 K": [2.2, 2.2, 2.2, 2.2], "900 K": [2.1, 2.1, 2.1, 2.0]}, "highest_power_factor_over_relaxation_time_1e10_W_per_m_K2_s": {"300 K": 11, "600 K": 25, "900 K": 35}, "doping_at_that_power_factor_per_cm3": {"300 K": 3e+20, "600 K": 5e+20, "900 K": 7e+20}, "seebeck_coefficient_at_that_power_factor_microvolt_per_K": {"300 K": -130, "600 K": -161, "900 K": -173}, "gap_of_these_bands_eV": 2.45}, "ground_state": {"method": "r²SCAN", "program": "dft", "energy_above_hull_meV_per_atom": 20, "magnetic_order": "none"}, "notes_on_the_results": {"notes": ["The bands have a gap of 2.45 eV, against a gap of 2.45 eV without spin–orbit coupling.", "Within 0.3 eV of their bottom, the conduction bands have minima at a point near k = (0, 0.55, 0) (2 valleys) and at the zone-boundary point k = (1, 0, −0.5) (one valley, 0.28 eV higher). Here k is in the reciprocal axes of the conventional cell. Valleys with a barrier of under 15 meV between them count as one."]}, "run_times": {"this_property": ["r²SCAN+SOC single point with band energies, 3 runs (27 atoms, 63 k-points): from 25 s (bands at 57 k-points) to 2.0 min (bands at 297 k-points) on 16 vCPUs, summing to 2.8 min.", "BoltzTraP2, band interpolation and Boltzmann transport (27 atoms, 16 bands, 438 irreducible k-points): 9 s on 4 vCPUs (AMD EPYC).", "BoltzTraP2, band interpolation and search for valleys (27 atoms, 16 bands, 438 irreducible k-points): 4 s on 4 vCPUs (AMD EPYC).", "Together these used 46 vCPU-minutes."]}}